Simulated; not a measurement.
{"formula": "CdAsP", "space_group": "I2_12_12_1", "property": "point defect", "of": {"defect": "Se on P's site"}, "method": {"name": "DD-RSH-CAM supercell at one k-point, with the atoms held where r²SCAN left them after a search in PBEsol, and corrected for its size", "program": "VASP 6.6.1, with our DFT code for the band gap and the permittivities, and pydefect 0.10.1 for the correction", "known_error": "Seventeen donors' levels were 0.19 eV from measured ones on average, but the six deeper than 0.1 eV were 0.4 off and the worst 1.7."}, "notes": ["Charges from +1 to −1 were calculated, in a supercell of 48 atoms whose images lie 11.2 Å apart. There, at one mean-value k-point, away from Γ, VASP relaxed eleven defect structures with PBEsol, and then, with r²SCAN, the best at each charge that the defect held. A relaxation stops, often at its first step in the second functional, once it is predicted to gain under 4 meV more in the first or 8 meV in the second, and that gain is counted. One that runs out of steps may have up to 50 meV left. The size correction (after Kumagai and Oba) uses a static permittivity of 13.0 to 17.0 by axis.", "Only the nearest neighbours are listed, so longer bonds may be left out.", "A shallow level's depth isn't the hybrid's own, since the model takes its mass and permittivity from the study in r²SCAN."], "values": {"host_band_gap_eV": 1.16, "stable_charges": [1, 0], "transition_levels": [{"charges": "+1/0", "above_valence_band_eV": 1.14, "below_conduction_band_eV": 0.01, "kind": "shallow donor"}]}, "structure": {"cell": {"a": 4.594, "b": 7.627, "c": 8.175}, "sites": [["Cd", "4a", 0.1351, 0, 0.25], ["As", "4b", 0.25, 0.5579, 0], ["P", "4c", 0, 0.25, 0.6711]], "relaxed_in": "r²SCAN", "starting_structure": "a calculated one from the Materials Project"}, "ground_state": {"method": "r²SCAN", "program": "our DFT code", "energy_above_hull_meV_per_atom": 30, "magnetic_order": "none"}, "notes_on_the_results": {"notes": ["VASP then ran DD-RSH-CAM on three of the defect's structures and on the perfect cell, with the atoms held. Those are the states that were stable in r²SCAN or might become so, and the hybrid hasn't tested any other charge. The valence-band top is the perfect cell's highest level, moved by r²SCAN's step from its k-point to the true top, and the gap of 1.2 eV is DD-RSH-CAM's by our DFT code. DD-RSH-CAM's share of exact exchange falls from 100% at short range to 9% at long range, which is the inverse of the crystal's electronic permittivity, and is half way between at 0.4 Å.", "As the Fermi level rises through the gap, the defect's charge goes from +1 to 0. (+1/0) is shallow: no deeper state of its electron was found, and a hydrogen-like model with a calculated band mass of 0.27 free-electron masses binds it by roughly 0.015 eV. No negative state was found to be stable in the gap.", "Counting from the valence-band top, the study from r²SCAN's energies, in HSE06's gap of 1.1 eV, has (+1/0) shallow, about 0.015 eV from the conduction-band bottom by a hydrogen-like model.", "At a charge of +1, it has 2 As at 2.45 Å and 2 Cd at 2.86 to 2.89 Å, where P had 2 As at 2.33 Å and 2 Cd at 2.62 Å.", "The remaining notes are on the crystal's structure and ground state.", "At its size, the gap in r²SCAN is typically 20 to 40% too narrow, by our tests, and can be under half the real one."]}, "run_times": {"this_property": ["Our DFT code, r²SCAN DFPT permittivity and Born charges with their ground state (6 atoms, 160 k-points, 640-point k-mesh for the density and further k-points of its own for the field's response): 38 s on 16 vCPUs (AMD EPYC).", "Our DFT code, RPA@r²SCAN dielectric matrix at one q-point with its ground state (6 atoms, 3 k-points, 1,286 empty bands, 150 eV screening cutoff): 15 s on 16 vCPUs (Intel Xeon).", "Our DFT code, DD-RSH-CAM single point (6 atoms, 144 k-points): 1.7 min on 16 vCPUs (Intel Xeon).", "Our DFT code, DD-RSH-CAM's screened stand-in single point with band energies (6 atoms, 144 k-points, bands at 2 k-points): 2.4 min on 16 vCPUs (Intel Xeon).", "Our DFT code, r²SCAN single point (6 atoms, 75 k-points): 4 s on 4 vCPUs (AMD EPYC 9R45).", "Our DFT code, HSE06 single point with band energies (6 atoms, 144 k-points, bands at 2 k-points): 67 s on 16 vCPUs (Intel Xeon).", "Our DFT code, r²SCAN single point with band energies (6 atoms, 144 k-points, bands at 4 k-points): 5 s on 4 vCPUs (AMD EPYC).", "Our DFT code, r²SCAN DFPT Γ-point phonons, permittivity and Born charges with their ground state (6 atoms, 160 k-points, 640-point k-mesh for the density and further k-points of its own for the field's response): 50 s on 16 vCPUs (AMD EPYC).", "pydefect, finite-size charge corrections, 11 runs: 2 to 3 s each on 4 vCPUs (AMD EPYC), summing to 25 s.", "Its runs, timed or not, include those on the perfect crystal, and the semilocal search for the defect's structures."]}}